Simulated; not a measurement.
{"material": "amorphous La₅₁Al₃₇Si₁₂ oxide", "family": "silicate, aluminate and oxynitride glasses", "design": {"Al": 37, "Mg": 0, "Sr": 0, "La": 51, "Y": 0, "Sc": 0, "Ta": 0, "Ti": 0, "nitrogen": 0}, "nominal_atomic_percent": {"La": 19.92, "Al": 14.45, "Si": 4.69, "O": 60.94}, "method": "A learned potential (a NEP fitted to r²SCAN) cooled 16 melts of about 401 atoms from 3320 K at 7 K/ps in LAMMPS. Anions were kept from pairing in the melts, and any percentage of N in the name is of the anions. The densities and neighbours are the potential's, at 300 K, over the 16 that stayed amorphous. The mean coordination counts the anions around a cation, which lie within 2.4 Å of Al, 3.2 Å of La and 2.1 Å of Si. The neighbours are counted in the same way. The rest are means over small cells, which the potential quenched faster. r²SCAN in the DFT code relaxed the atoms without spin, in a cell whose volume the potential had set, and HSE06 was run on the result. A gap lies between a cell's highest filled and lowest empty levels at Γ, so tail and defect states count. The formation energy is from the elements' crystals and O₂ and N₂ molecules, with no correction. The quench is many orders of magnitude faster than any real melt's, and the glass has no hydrogen or pores, so a deposited film may be denser or lighter. This composition may crystallise or unmix when it is really melted.", "check_against_measurements": {"summary": "This method's density was compared with 56 measurements on bulk silicate, aluminate and oxynitride glasses, of which 23 were new after the potential's last refit. It was 4% low on average and 11% low at worst, in the only glass with Ta, and a change between two glasses was off by 3.7% (root mean square). Only one glass had Ti, and every one with nitrogen also had Mg, Sr, Sc, Y or La. The number density is the same quantity over the known mean mass, so it has the same errors. No deposited film was compared, and nor was any gap, formation energy or coordination number.", "properties": {"density": {"bar": "met", "least_change_taken_as_resolved": "8%"}, "number density": {"bar": "met", "least_change_taken_as_resolved": "8%"}}}, "density_g_per_cm3": {"mean": 4.793, "standard_error": 0.011}, "atoms_per_nm3": {"mean": 67.688, "standard_error": 0.15}, "mean_coordination": {"mean": 5.597, "standard_error": 0.011}, "formation_energy_ev_per_atom": {"mean": -3.419, "standard_error": 0.005}, "r2scan_gap_ev": {"mean": 4.163, "standard_error": 0.084}, "hse06_gap_ev": {"mean": 5.197, "standard_error": 0.097}, "each_glass_density_g_per_cm3": [4.816, 4.855, 4.686, 4.783, 4.742, 4.817, 4.786, 4.804, 4.769, 4.768, 4.795, 4.796, 4.793, 4.83, 4.776, 4.876], "neighbours": {"Al": {"O": {"number": 4.084, "distance_angstrom": 1.779}}, "La": {"O": {"number": 7.07, "distance_angstrom": 2.569}}, "Si": {"O": {"number": 4.003, "distance_angstrom": 1.638}}}, "small_cells": {"asked": 6, "relaxed": 6, "with_hse06": 6, "whose_relaxation_ended_early": 0, "with_crystalline_order": 0}, "run_times": ["a learned potential's quench at 7 K/ps in LAMMPS, 4 melts to a run, 4 runs (399 to 402 atoms): 2,595 to 2,689 s each on 4 vCPUs (AMD EPYC).", "a learned potential's quench of 6 small cells in LAMMPS (82 atoms): 190 s on 4 vCPUs (AMD EPYC).", "r²SCAN relaxation, 6 runs (79 to 82 atoms): 31 to 164 s each on 16 vCPUs (AMD EPYC, Intel Xeon).", "r²SCAN single point, 6 runs (79 to 82 atoms): 7 to 15 s each on 16 vCPUs (AMD EPYC, Intel Xeon).", "HSE06 single point, 6 runs (79 to 82 atoms): 15 to 60 s each on 16 vCPUs (AMD EPYC, Intel Xeon)."]}